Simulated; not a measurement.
{"formula": "Cr2O3", "space_group": "R-3c", "property": "vacancy", "of": {"defect": "O vacancy", "charge": 0}, "method": {"name": "r²SCAN+U (U = 1 eV on Cr) supercell, relaxed in a fixed cell", "program": "dft", "known_error": ""}, "notes": ["It is in an antiferromagnetic supercell of 120 atoms that repeats every 10.7 Å.", "With a U, the energy of elemental O has a shift that is fitted to measured formation enthalpies.", "In the compound the chemical potential of O is at most its element's, and wherever it is lower, the vacancy costs less by as much.", "Only the neutral defect was calculated, though in a crystal with a gap a charged one may cost less.", "The remaining notes are on the crystal's structure and ground state.", "In our tests on oxides, the gap in r²SCAN with a U missed measured ones by 0.5 eV on average, and was about as often too wide as too narrow.", "r²SCAN+U can choose the wrong magnetic order, or give one to a crystal that really has none."], "caution": "Some of these results are doubtful; see the notes after them.", "values": {"formation_energy_with_its_atom_put_in_its_element_eV": 5.69, "element_as": "O₂'s fitted energy", "change_of_net_moment_muB": 0.0}, "structure": {"cell": {"a": 4.967, "c": 13.635}, "sites": [["Cr", "12c", 0, 0, 0.1525], ["O", "18e", 0.3057, 0, 0.25]], "relaxed_in": "r²SCAN+U (U = 1 eV on Cr)", "starting_structure": "a measured one from the Crystallography Open Database"}, "ground_state": {"method": "r²SCAN+U", "program": "dft", "energy_above_hull_meV_per_atom": 0, "magnetic_order": "antiferromagnetic"}, "notes_on_the_results": {"notes": ["Relaxing moves the nearest atoms: 4 Cr by 0.02 Å inwards on average.", "The crystal's gap in r²SCAN+U is 3.03 eV, and the vacancy leaves 2.0 electrons in it, about 0.7 eV above the valence band, and 2.0 empty states in it, about 2.2 eV above the valence band.", "Taken as a simple anion's, the vacancy frees two electrons. A U can hold them on single atoms, so relaxations were started with them on chosen atoms, and with none chosen. In the lowest, no single atom with a U takes up much of them. Every start ended in that state. Other placements may be lower.", "A learned potential (PET-OMat) gave DFT its first guess, and found no other low minimum by pushing the atoms around this vacancy."]}, "run_times": {"this_property": ["The learned potential PET-OMat, relaxations of a supercell with a vacancy (119 atoms, 1 defect position): 40 s on 16 vCPUs (Intel Xeon).", "r²SCAN+U relaxation in a fixed cell, 4 runs (8 k-points, spin-polarised): from 75 s (120 atoms, 4 steps) to 5.3 min (119 atoms, 5 steps) on 16 vCPUs, summing to 10 min.", "r²SCAN+U single point (10 atoms, 96 k-points, spin-polarised): 17 s on 4 vCPUs (Intel Xeon).", "r²SCAN+U single point, 2 runs (spin-polarised): 18 s (10 atoms, 216 k-points) and 5.8 min (119 atoms, 18 k-points) on 16 vCPUs (Intel Xeon).", "Together these used 4.5 vCPU-hours.", "Its runs, timed or not, include those on the perfect crystal, but not any shared ones behind its element's energy."]}}